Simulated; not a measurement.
{"formula": "Li3LaTe3", "space_group": "R-3", "property": "orbital make-up of the electronic states", "method": {"name": "r²SCAN+rVV10, with Löwdin's projections of the states", "program": "our DFT code", "known_error": "In our tests on 61 crystals, our DFT code and VASP agreed within 0.05 eV on a centre and 1 point on a share nine times in ten, but another choice of orbitals often changes a share by 10 to 60% of itself, and typically moves a centre by 0.1 eV, or by 0.3 for an early metal's d and 0.7 for a metal's p."}, "notes": ["Our DFT code projects the states on free atoms' orbitals, made orthogonal by Löwdin's method, and our own script averages over energy, so counts and shares are approximate.", "A shell's centre is the mean energy of the middle 80% of its filled states, over all its element's atoms, and its marks are the means around their 10% and 90% points. Its count includes its share of the bonds, so a formally empty shell has one too.", "Energies are from the valence-band top, and states are counted down to −12 eV, or −17 for La 5d, Te 5s and Te 5p. A shell may have gaps between its marks, so its centre is a mean and needn't be a level. Weight in a distant band can pull a mark far out, and the centre too.", "The shares of the highest filled and the lowest empty state are means over any states that are degenerate with them. Those within 0.3 eV can differ, since a flatter band nearby can outweigh that state.", "The rest of the states lies in shells that aren't named, such as most elements' outer s, or in no orbital, as between the atoms. Most metals' empty p shells aren't projected on, so their neighbours' counts and shares take in part of that weight.", "The d shell of La is wide enough to take in part of the neighbours' states, so its weight in the filled states can be too high.", "The f shell of La is empty in the free atom, so its count is mixed in from other states, and its weight in the filled states depends much on the projection.", "r²SCAN puts the empty f levels of La too low, so their share of the lowest empty states can be too high.", "These states are calculated without spin–orbit coupling, which would split Te 5p.", "The remaining notes are on the crystal's structure and ground state.", "The gap in r²SCAN+rVV10 is typically 20 to 30% too narrow, by our tests.", "With spin–orbit coupling a gap in r²SCAN+rVV10 is usually too narrow, so it needn't be nearer the real one than the gap without."], "values": {"filled_shells": {"La 5d": {"electrons_per_atom": 1.9, "centre_eV": null, "lower_mark_eV": null, "upper_mark_eV": -0.8}, "La 4f": {"electrons_per_atom": 0.2, "centre_eV": -0.78, "lower_mark_eV": -2.8, "upper_mark_eV": -0.2}, "Te 5s": {"electrons_per_atom": 1.7, "centre_eV": -9.77, "lower_mark_eV": -10.0, "upper_mark_eV": -9.6}, "Te 5p": {"electrons_per_atom": 5.0, "centre_eV": -1.35, "lower_mark_eV": -2.4, "upper_mark_eV": -0.4}}, "shares_within_0.3_eV_of_the_valence_band_top_percent": {"Te 5p": 91, "La 4f": 5, "La 5d": 2, "the rest": 2}, "shares_within_0.3_eV_of_the_conduction_band_bottom_percent": {"La 5d": 66, "La 4f": 13, "Te 5p": 8, "Te 5s": 1, "the rest": 12}, "shares_of_the_highest_filled_state_percent": {"Te 5p": 91, "La 4f": 7, "the rest": 1}, "shares_of_the_lowest_empty_state_percent": {"La 5d": 75, "Te 5p": 7, "La 4f": 5, "Te 5s": 1, "the rest": 13}}, "structure": {"cell": {"a": 7.988, "c": 22.353}, "sites": [["Li", "18f", 0.0053, 0.319, 0.1231], ["La", "6c", 0, 0, 0.334], ["Te", "18f", 0.0027, 0.3498, 0.9156]], "relaxed_in": "r²SCAN+rVV10", "starting_structure": "a calculated one from the Alexandria database"}, "ground_state": {"method": "r²SCAN+rVV10", "program": "our DFT code", "energy_above_hull_meV_per_atom": 34, "magnetic_order": "none"}, "notes_on_the_results": {"notes": ["Part of La 5d lies far down, among the s bands, which pull its lower mark down to −8.2 eV, and can pull its centre too, which comes out at −2.17 eV, so neither is given as a value."]}, "run_times": {"this_property": ["Our DFT code, r²SCAN+rVV10 single point with density of states (14 atoms, 4×4×4 k-mesh, 9×9×9 k-mesh for the density of states): 48 s on 16 vCPUs (Intel Xeon)."]}}